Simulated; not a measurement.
{"formula": "BiMnVO5", "space_group": "P-1", "property": "core-level binding energy in X-ray photoemission", "of": {"line": "Bi 4f7/2"}, "method": {"name": "HSE06 without the valence electrons' spin–orbit coupling, with a core electron taken out of one atom in a supercell of 64 atoms, and the valence electrons relaxed (ΔSCF)", "program": "dft", "known_error": "In our tests without moments, this calculation in HSE06 put 15 measured lines of elements past Ti too low by 0.4 to 2.8 eV, so only differences between one element's crystals should be set against measurements."}, "notes": ["The spins were started in the crystal's antiferromagnetic order, but without its U.", "Counted from the valence band's top, an energy tells as much of that top as of the atom's charge, and a spectrum that is counted from the Fermi level would lie higher.", "The energies are the calculation's own, with no measured line to set their scale. In the supercell, the DFT code's search for a lower state of the electrons was off. Satellites, vibrations and surfaces are left out.", "The remaining notes are on the crystal's structure and ground state.", "In our tests on oxides, the gap in r²SCAN with a U missed measured ones by 0.5 eV on average, and was about as often too wide as too narrow.", "r²SCAN+U can choose the wrong magnetic order, or give one to a crystal that really has none."], "values": {"binding_energy_from_the_valence_band_top_eV": 156.21, "counted_from": "the valence band's top"}, "structure": {"cell": {"a": 5.371, "b": 6.926, "c": 7.005, "alpha": 109.93, "beta": 107.81, "gamma": 96.54}, "sites": [["Bi", "2i", 0.0987, 0.2582, 0.0351], ["Mn", "2i", 0.3275, 0.868, 0.7252], ["V", "2i", 0.341, 0.3195, 0.6152], ["O", "2i", 0.0916, 0.2828, 0.3714], ["O", "2i", 0.2229, 0.1602, 0.7293], ["O", "2i", 0.2636, 0.9994, 0.0506], ["O", "2i", 0.3818, 0.7438, 0.4253], ["O", "2i", 0.4311, 0.5851, 0.7892]], "relaxed_in": "r²SCAN+U (U = 1.7 eV on Mn and 1 eV on V)", "starting_structure": "a calculated one from the Materials Project"}, "ground_state": {"method": "r²SCAN+U", "program": "dft", "energy_above_hull_meV_per_atom": 0, "magnetic_order": "antiferromagnetic"}, "notes_on_the_results": {"notes": ["The same calculation in plain r²SCAN gives 158.40 eV. Part of that difference is the core's own, and alike in all of the element's crystals.", "The hole leaves the supercell charged. The DFT code adds 0.41 eV for its periodic images, with the electrons' permittivity of 4.6 to 5.5 that it gives in PBEsol+U."]}, "run_times": {"this_property": ["HSE06 single point (32 atoms, 16 k-points, spin-polarised): 63 s on 16 vCPUs (AMD EPYC).", "PBEsol+U DFPT permittivity and Born charges with their ground state (32 atoms, 48 k-points, further k-points of its own for the field's response, spin-polarised): 2.7 min on 16 vCPUs (AMD EPYC).", "pydefect, image-charge correction: 2 s on 4 vCPUs (AMD EPYC).", "HSE06 ΔSCF core-level binding energy from a ground state and a core-hole run (64 atoms, 8 k-points, spin-polarised): 1.7 h on 32 vCPUs (AMD EPYC).", "r²SCAN+U single point (32 atoms, 16 k-points, spin-polarised): 10 s on 16 vCPUs (AMD EPYC).", "r²SCAN single point (32 atoms, 16 k-points, spin-polarised): 11 s on 16 vCPUs (Intel Xeon).", "r²SCAN ΔSCF core-level binding energy from a ground state and a core-hole run (64 atoms, 8 k-points, spin-polarised): 2.8 min on 16 vCPUs (AMD EPYC).", "Together these used 57 vCPU-hours."]}}